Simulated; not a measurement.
{"material": "ScAl₃ on Si(001)", "family": "metallic compounds on silicon and germanium", "design": {"semiconductor": "Si", "face": "(001)", "contact": "ScAl3"}, "name": "ScAl₃ on Si(001)", "semiconductor": "Si", "semiconductor_face": "(001)", "contact": "ScAl3", "contact_structure": "Cu₃Au type", "contact_space_group": "Pm-3m", "spin": "none, so any magnetic order is left out", "terminating_element": null, "segregated_element": null, "method": "Periodic cells of alternating semiconductor and contact, each with two interfaces and its own orientation of the contact, which takes the strain. The learned potential PET-MAD chose each cell's endings and arrangement. Our DFT code then relaxed all but the semiconductor's middle in r²SCAN (PAW, 480 eV). A barrier joins r²SCAN's Fermi level to the bulk's HSE06 band edges through the electrostatic potential in that middle, with spin–orbit coupling in the valence edge. It and the interface energy are means of the cell's two interfaces. The interface energy is against the bulk semiconductor and the strained contact, whose strain energy is the learned potential's, at the chemical potentials given, which are in the middle of any range that is left free, and against the pure element for any added atoms. That with no reservoir has each cell at the potentials that favour it least, of those that the two crystals allow. A relaxation has settled once its forces are under 0.12 eV/Å and the next step promises under 0.03 eV, or once they are under 0.35 eV/Å and two steps have gained under 0.03 eV.", "check_against_measurements": {"summary": "This method failed its comparison with measurements on such contacts. Against published barriers of 12 compound contacts on Si and Ge, half of them sputtered nitrides and most with one reading, it was 0.30 eV off (root mean square). The difference between two contacts was 0.36 eV off, which is worse than the 0.26 eV of predicting none, and had the right sign in only 7 of 18 pairs that differ by 0.2 eV or more. Three of the nitrides, including the worst miss, had an amorphous layer at the interface, which the calculation lacks, but it fails without them too. SiGe and interface energies are unchecked. So these values are this method's, and aren't known to be a real contact's.", "properties": {}}, "notes": ["every interface is clean and at 0 K; the search lets the outer 3 to 4 Å of each crystal mix, which for a reactive metal can take up most or all of the contact, as that may be only 11 Å thick", "the search is short and can miss the lowest arrangement, and the barriers have no image lowering or band bending", "the k-mesh is shifted to leave out the zone's centre, so states at a band's very edge aren't sampled; a negative barrier means that the Fermi level lies in the band, and its size is rough", "VASP supplied the band edges' small steps from the k-mesh to the true extrema, and the spin–orbit shift"], "caution": "Some of these results are doubtful; see the notes after them.", "electron_barrier_eV": 0.27, "hole_barrier_eV": 0.85, "hse06_band_gap_eV": 1.12, "interface_energy_J_per_m2": 1.0, "interface_energy_with_no_reservoir_J_per_m2": 1.48, "values_are": "means over the cells", "cells_without_a_result": 0, "barrier_standard_error_eV": 0.1, "barrier_standard_error_is": "from the difference between a cell's two interfaces", "chemical_potentials_against_the_elements_eV": {"Si": 0.0, "Sc": -0.98, "Al": -0.33}, "cells": [{"contact_face": "(110)", "contact_strains_percent": [-0.1, -5.9], "area_angstrom2": 88.8, "formula": "Al51Sc21Si101", "electron_barrier_eV": 0.33, "hole_barrier_eV": 0.79, "interface_energy_J_per_m2": 0.86, "rough_electron_barriers_at_the_semiconductors_upper_and_lower_faces_from_the_field_in_its_middle_eV": [0.48, 0.17], "k_mesh": [4, 2, 1], "largest_force_eV_per_angstrom": 0.075, "relaxation_settled": true, "thickest_mixed_layer_angstrom": 0.8, "contact_atoms": 72, "contact_atoms_over_3.6_angstrom_from_the_semiconductors": 41, "structure_from_the_learned_potential": {"lattice_angstrom": [[7.693, 0.0, 0.0], [0.0, 11.539, 0.0], [-0.011, -0.396, 35.991]], "species": ["Al", "Al", "Sc", "Sc", "Sc", "Sc", "Al", "Al", "Al", "Al", "Al", "Al", "Al", "Al", "Al", "Al", "Al", "Al", "Sc", "Sc", "Al", "Al", "Sc", "Sc", "Si", "Si", "Si", "Si", "Si", "Si", "Sc", "Si", "Si", "Si", "Si", "Si", "Si", "Si", "Si", "Si", "Si", "Si", "Si", "Si", "Si", "Si", "Si", "Si", "Si", "Si", "Si", "Si", "Si", "Si", "Si", "Si", "Si", "Si", "Si", "Si", "Si", "Si", "Si", "Si", "Si", "Si", "Si", "Si", "Si", "Si", "Si", "Si", "Si", "Si", "Si", "Si", "Si", "Si", "Si", "Si", "Si", "Si", "Si", "Si", "Si", "Si", "Si", "Si", "Si", "Si", "Si", "Si", "Si", "Si", "Si", "Si", "Si", "Si", "Si", "Si", "Si", "Si", "Si", "Si", "Si", "Si", "Si", "Si", "Si", "Si", "Si", "Si", "Si", "Si", "Si", "Si", "Si", "Si", "Si", "Si", "Si", "Si", "Si", "Si", "Si", "Sc", "Sc", "Sc", "Sc", "Al", "Al", "Al", "Si", "Al", "Al", "Al", "Al", "Al", "Al", "Al", "Al", "Al", "Al", "Sc", "Sc", "Sc", "Al", "Al", "Sc", "Al", "Al", "Al", "Al", "Al", "Al", "Al", "Al", "Sc", "Sc", "Sc", "Sc", "Al", "Al", "Al", "Al", "Al", "Al", "Al", "Al", "Al", "Al", "Al", "Al"], "cartesian_positions_angstrom": [[1.94, 6.244, -14.667], [5.762, 6.244, -14.667], [1.919, 3.33, -14.662], [5.781, 3.33, -14.661], [5.768, 9.132, -14.613], [1.932, 9.132, -14.612], [5.775, 0.451, -14.574], [1.926, 0.451, -14.574], [3.852, 4.786, -13.272], [7.699, 4.795, -13.248], [7.699, 7.65, -13.19], [7.699, 1.859, -13.136], [3.852, 7.665, -13.116], [3.852, 1.861, -13.129], [3.852, 10.582, -13.047], [7.698, 10.555, -13.046], [1.941, 3.389, -11.788], [5.764, 3.389, -11.787], [5.779, 6.147, -11.733], [1.924, 6.147, -11.734], [5.788, 8.981, -11.618], [1.914, 8.981, -11.616], [1.904, 0.56, -11.406], [5.797, 0.56, -11.406], [3.85, 4.727, -10.402], [3.853, 10.263, -10.366], [7.699, 4.78, -10.325], [7.7, 10.204, -10.319], [0.005, 2.334, -10.148], [3.852, 2.282, -10.144], [3.852, 7.601, -9.683], [5.82, 5.667, -8.968], [1.882, 5.669, -8.967], [5.8, 9.706, -8.914], [1.909, 9.702, -8.914], [1.927, 1.891, -8.754], [5.777, 1.891, -8.755], [5.789, 7.667, -7.572], [1.908, 7.666, -7.571], [5.764, 3.856, -7.469], [1.935, 3.856, -7.469], [1.931, 11.52, -7.416], [5.765, 11.522, -7.415], [3.847, -0.002, -6.084], [3.849, 3.851, -6.112], [3.848, 7.689, -6.169], [0.001, -0.003, -6.09], [0.003, 3.849, -6.12], [0.001, 7.696, -6.164], [3.846, 1.923, -4.76], [3.846, 5.77, -4.76], [3.846, 9.616, -4.76], [0.0, 1.923, -4.76], [0.0, 5.77, -4.76], [0.0, 9.616, -4.76], [5.77, 9.616, -3.4], [5.77, 1.923, -3.4], [5.77, 5.77, -3.4], [1.923, 9.616, -3.4], [1.923, 1.923, -3.4], [1.923, 5.77, -3.4], [5.77, 11.539, -2.04], [5.77, 3.846, -2.04], [5.77, 7.693, -2.04], [1.923, 11.539, -2.04], [1.923, 3.846, -2.04], [1.923, 7.693, -2.04], [0.0, 7.693, -0.68], [0.0, 0.0, -0.68], [0.0, 3.846, -0.68], [3.846, 7.693, -0.68], [3.846, 0.0, -0.68], [3.846, 3.846, -0.68], [0.0, 9.616, 0.68], [0.0, 1.923, 0.68], [0.0, 5.77, 0.68], [3.846, 9.616, 0.68], [3.846, 1.923, 0.68], [3.846, 5.77, 0.68], [1.923, 5.77, 2.04], [1.923, 9.616, 2.04], [1.923, 1.923, 2.04], [5.77, 5.77, 2.04], [5.77, 9.616, 2.04], [5.77, 1.923, 2.04], [1.923, 7.693, 3.4], [1.923, 11.539, 3.4], [1.923, 3.846, 3.4], [5.77, 7.693, 3.4], [5.77, 11.539, 3.4], [5.77, 3.846, 3.4], [3.846, 3.846, 4.76], [3.846, 7.693, 4.76], [3.846, 0.0, 4.76], [0.0, 3.846, 4.76], [0.0, 7.693, 4.76], [0.0, 0.0, 4.76], [3.843, 5.765, 6.123], [3.84, 9.595, 6.117], [3.848, 1.948, 6.132], [7.695, 5.765, 6.123], [7.694, 9.594, 6.117], [7.685, 1.948, 6.132], [5.767, 9.54, 7.462], [1.921, 9.524, 7.482], [1.919, 2.017, 7.489], [5.769, 5.75, 7.481], [5.766, 2.002, 7.513], [1.923, 5.764, 7.496], [1.92, -0.0, 8.655], [5.767, 11.519, 8.697], [5.77, 7.63, 8.875], [1.924, 7.621, 8.932], [1.92, 3.916, 8.948], [5.766, 3.915, 8.954], [3.823, 11.522, 9.987], [0.017, 11.522, 9.988], [7.65, 7.554, 10.337], [3.888, 7.555, 10.338], [-0.001, 3.997, 10.425], [3.837, 3.997, 10.425], [3.828, 1.824, 11.37], [7.689, 1.825, 11.37], [3.797, 9.668, 11.378], [0.032, 9.667, 11.378], [1.911, 5.907, 11.829], [5.758, 5.798, 11.846], [5.759, 0.01, 12.396], [1.912, 0.024, 12.419], [5.758, 2.978, 12.513], [1.911, 3.004, 12.513], [5.759, 8.618, 12.545], [1.913, 8.665, 12.652], [3.827, 4.499, 13.861], [7.689, 4.499, 13.862], [7.678, 7.172, 13.877], [3.838, 7.172, 13.876], [7.683, 1.484, 13.965], [3.838, 1.484, 13.965], [7.671, 10.146, 13.994], [3.848, 10.146, 13.993], [1.914, 5.838, 15.36], [5.757, 5.83, 15.365], [5.759, 2.95, 15.43], [1.913, 2.947, 15.432], [1.914, 8.722, 15.446], [5.759, 0.058, 15.421], [1.913, 0.058, 15.42], [5.758, 8.708, 15.46], [3.84, 10.162, 16.923], [3.838, 4.413, 16.871], [7.683, 10.162, 16.923], [7.686, 4.414, 16.869], [3.836, 7.258, 16.897], [3.84, 1.499, 16.903], [7.687, 7.254, 16.888], [7.684, 1.497, 16.902], [1.913, 5.834, 18.379], [1.916, 0.063, 18.398], [5.762, 5.834, 18.378], [5.76, 0.063, 18.402], [1.912, 8.717, 18.401], [1.914, 2.947, 18.38], [5.765, 8.716, 18.404], [5.763, 2.947, 18.381], [3.84, 7.284, 19.873], [3.84, 1.482, 19.891], [7.687, 7.28, 19.884], [7.687, 1.48, 19.884], [3.84, 4.388, 19.854], [3.839, 10.174, 19.905], [7.686, 4.395, 19.857], [7.687, 10.173, 19.905]]}, "structure_relaxed_in_r2scan": {"lattice_angstrom": [[7.693, 0.0, 0.0], [0.0, 11.539, 0.0], [-0.014, -0.408, 35.982]], "species": ["Al", "Al", "Sc", "Sc", "Sc", "Sc", "Al", "Al", "Al", "Al", "Al", "Al", "Al", "Al", "Al", "Al", "Al", "Al", "Sc", "Sc", "Al", "Al", "Sc", "Sc", "Si", "Si", "Si", "Si", "Si", "Si", "Sc", "Si", "Si", "Si", "Si", "Si", "Si", "Si", "Si", "Si", "Si", "Si", "Si", "Si", "Si", "Si", "Si", "Si", "Si", "Si", "Si", "Si", "Si", "Si", "Si", "Si", "Si", "Si", "Si", "Si", "Si", "Si", "Si", "Si", "Si", "Si", "Si", "Si", "Si", "Si", "Si", "Si", "Si", "Si", "Si", "Si", "Si", "Si", "Si", "Si", "Si", "Si", "Si", "Si", "Si", "Si", "Si", "Si", "Si", "Si", "Si", "Si", "Si", "Si", "Si", "Si", "Si", "Si", "Si", "Si", "Si", "Si", "Si", "Si", "Si", "Si", "Si", "Si", "Si", "Si", "Si", "Si", "Si", "Si", "Si", "Si", "Si", "Si", "Si", "Si", "Si", "Si", "Si", "Si", "Si", "Sc", "Sc", "Sc", "Sc", "Al", "Al", "Al", "Si", "Al", "Al", "Al", "Al", "Al", "Al", "Al", "Al", "Al", "Al", "Sc", "Sc", "Sc", "Al", "Al", "Sc", "Al", "Al", "Al", "Al", "Al", "Al", "Al", "Al", "Sc", "Sc", "Sc", "Sc", "Al", "Al", "Al", "Al", "Al", "Al", "Al", "Al", "Al", "Al", "Al", "Al"], "cartesian_positions_angstrom": [[1.93, 6.265, -14.678], [5.77, 6.265, -14.678], [1.919, 3.348, -14.658], [5.781, 3.347, -14.656], [5.764, 9.153, -14.612], [1.935, 9.153, -14.61], [5.776, 0.465, -14.592], [1.923, 0.465, -14.594], [3.85, 4.805, -13.26], [7.695, 4.823, -13.25], [7.696, 7.692, -13.173], [7.696, 1.877, -13.173], [3.85, 7.675, -13.131], [3.85, 1.876, -13.15], [3.849, 10.615, -13.079], [7.696, 10.583, -13.089], [1.938, 3.422, -11.808], [5.76, 3.422, -11.807], [5.782, 6.189, -11.749], [1.916, 6.189, -11.751], [5.769, 9.007, -11.605], [1.929, 9.008, -11.606], [1.889, 0.581, -11.418], [5.809, 0.58, -11.419], [3.848, 4.767, -10.414], [3.849, 10.342, -10.342], [7.696, 4.769, -10.389], [7.694, 10.277, -10.317], [0.003, 2.356, -10.183], [3.848, 2.324, -10.211], [3.848, 7.632, -9.636], [5.793, 5.666, -8.991], [1.904, 5.666, -8.99], [5.794, 9.675, -8.923], [1.903, 9.674, -8.924], [1.929, 1.866, -8.78], [5.768, 1.867, -8.781], [5.78, 7.635, -7.539], [1.913, 7.636, -7.54], [5.767, 3.844, -7.492], [1.929, 3.843, -7.491], [1.929, 11.49, -7.422], [5.765, 11.491, -7.422], [3.847, -0.008, -6.081], [3.847, 3.851, -6.125], [3.846, 7.685, -6.146], [0.001, -0.01, -6.089], [0.001, 3.849, -6.13], [0.0, 7.691, -6.156], [3.846, 1.923, -4.76], [3.846, 5.77, -4.76], [3.846, 9.616, -4.76], [0.0, 1.923, -4.76], [0.0, 5.77, -4.76], [0.0, 9.616, -4.76], [5.77, 9.616, -3.4], [5.77, 1.923, -3.4], [5.77, 5.77, -3.4], [1.923, 9.616, -3.4], [1.923, 1.923, -3.4], [1.923, 5.77, -3.4], [5.77, 11.539, -2.04], [5.77, 3.846, -2.04], [5.77, 7.693, -2.04], [1.923, 11.539, -2.04], [1.923, 3.846, -2.04], [1.923, 7.693, -2.04], [0.0, 7.693, -0.68], [0.0, 0.0, -0.68], [0.0, 3.846, -0.68], [3.846, 7.693, -0.68], [3.846, 0.0, -0.68], [3.846, 3.846, -0.68], [0.0, 9.616, 0.68], [0.0, 1.923, 0.68], [0.0, 5.77, 0.68], [3.846, 9.616, 0.68], [3.846, 1.923, 0.68], [3.846, 5.77, 0.68], [1.923, 5.77, 2.04], [1.923, 9.616, 2.04], [1.923, 1.923, 2.04], [5.77, 5.77, 2.04], [5.77, 9.616, 2.04], [5.77, 1.923, 2.04], [1.923, 7.693, 3.4], [1.923, 11.539, 3.4], [1.923, 3.846, 3.4], [5.77, 7.693, 3.4], [5.77, 11.539, 3.4], [5.77, 3.846, 3.4], [3.846, 3.846, 4.76], [3.846, 7.693, 4.76], [3.846, 0.0, 4.76], [0.0, 3.846, 4.76], [0.0, 7.693, 4.76], [0.0, 0.0, 4.76], [3.84, 5.765, 6.135], [3.839, 9.593, 6.112], [3.847, 1.951, 6.128], [7.697, 5.765, 6.135], [7.697, 9.593, 6.112], [7.689, 1.951, 6.128], [5.768, 9.532, 7.451], [1.922, 9.512, 7.48], [1.922, 2.035, 7.49], [5.769, 5.748, 7.49], [5.769, 2.02, 7.499], [1.922, 5.765, 7.516], [1.921, 0.002, 8.634], [5.767, 11.527, 8.662], [5.768, 7.63, 8.881], [1.922, 7.621, 8.961], [1.922, 3.921, 8.986], [5.769, 3.916, 8.973], [3.828, 11.517, 9.976], [0.012, 11.515, 9.976], [7.638, 7.54, 10.373], [3.898, 7.544, 10.372], [-0.007, 4.011, 10.492], [3.852, 4.014, 10.488], [3.824, 1.812, 11.365], [7.693, 1.81, 11.366], [3.796, 9.669, 11.368], [0.032, 9.667, 11.369], [1.918, 5.902, 11.908], [5.758, 5.802, 11.981], [5.76, -0.009, 12.384], [1.91, -0.004, 12.426], [5.759, 2.984, 12.493], [1.912, 3.003, 12.5], [5.76, 8.625, 12.539], [1.915, 8.645, 12.648], [3.818, 4.493, 13.897], [7.7, 4.493, 13.899], [7.695, 7.191, 13.919], [3.825, 7.192, 13.921], [7.678, 1.495, 13.966], [3.84, 1.495, 13.962], [7.674, 10.14, 14.001], [3.844, 10.142, 13.999], [1.913, 5.842, 15.369], [5.759, 5.834, 15.365], [5.758, 2.974, 15.416], [1.913, 2.962, 15.424], [1.915, 8.728, 15.449], [5.76, 0.07, 15.414], [1.912, 0.071, 15.415], [5.758, 8.703, 15.451], [3.841, 10.169, 16.911], [3.835, 4.426, 16.861], [7.677, 10.17, 16.909], [7.684, 4.426, 16.862], [3.835, 7.255, 16.88], [3.839, 1.512, 16.894], [7.684, 7.254, 16.879], [7.679, 1.51, 16.892], [1.914, 5.848, 18.375], [1.913, 0.07, 18.375], [5.758, 5.843, 18.37], [5.759, 0.07, 18.38], [1.913, 8.73, 18.393], [1.91, 2.95, 18.378], [5.76, 8.727, 18.391], [5.762, 2.951, 18.379], [3.836, 7.289, 19.875], [3.836, 1.471, 19.887], [7.682, 7.289, 19.886], [7.682, 1.472, 19.877], [3.838, 4.394, 19.861], [3.835, 10.2, 19.899], [7.68, 4.399, 19.852], [7.683, 10.198, 19.902]]}}, {"contact_face": "(100)", "contact_strains_percent": [5.2, 5.2], "area_angstrom2": 74.0, "formula": "Al40Sc19Si78", "electron_barrier_eV": 0.24, "hole_barrier_eV": 0.88, "interface_energy_J_per_m2": 1.07, "rough_electron_barriers_at_the_semiconductors_upper_and_lower_faces_from_the_field_in_its_middle_eV": [0.46, 0.01], "depth_of_the_deepest_atom_whose_bonding_differs_from_the_bulks_angstrom": 4.2, "k_mesh": [4, 4, 1], "largest_force_eV_per_angstrom": 0.051, "relaxation_settled": true, "thickest_mixed_layer_angstrom": 0.6, "contact_atoms": 59, "contact_atoms_over_3.6_angstrom_from_the_semiconductors": 41, "structure_from_the_learned_potential": {"lattice_angstrom": [[3.846, 7.693, 0.0], [-7.693, 3.846, 0.0], [-3.435, 1.484, 35.788]], "species": ["Al", "Al", "Al", "Al", "Al", "Al", "Al", "Al", "Al", "Sc", "Al", "Al", "Al", "Sc", "Sc", "Sc", "Si", "Si", "Si", "Si", "Si", "Sc", "Sc", "Si", "Si", "Si", "Si", "Si", "Si", "Si", "Si", "Si", "Si", "Si", "Si", "Si", "Si", "Si", "Si", "Si", "Si", "Si", "Si", "Si", "Si", "Si", "Si", "Si", "Si", "Si", "Si", "Si", "Si", "Si", "Si", "Si", "Si", "Si", "Si", "Si", "Si", "Si", "Si", "Si", "Si", "Si", "Si", "Si", "Si", "Si", "Si", "Si", "Si", "Si", "Si", "Si", "Si", "Si", "Si", "Si", "Si", "Si", "Si", "Si", "Si", "Si", "Si", "Si", "Si", "Si", "Si", "Si", "Si", "Sc", "Si", "Si", "Si", "Sc", "Sc", "Al", "Al", "Sc", "Sc", "Al", "Al", "Al", "Al", "Al", "Al", "Al", "Al", "Al", "Al", "Sc", "Sc", "Sc", "Sc", "Al", "Al", "Al", "Al", "Al", "Al", "Al", "Al", "Al", "Al", "Al", "Al", "Sc", "Sc", "Sc", "Sc", "Al", "Al", "Al", "Al"], "cartesian_positions_angstrom": [[-4.982, 6.929, -14.351], [-2.018, 7.987, -14.33], [1.743, 6.078, -14.334], [-0.15, 2.186, -14.322], [0.777, 8.942, -14.317], [-3.004, 10.916, -14.326], [-1.09, 5.034, -14.284], [-4.045, 4.077, -14.28], [-3.021, 5.936, -12.543], [-3.984, 8.856, -12.499], [2.77, 7.914, -12.509], [0.8, 4.225, -12.436], [-1.202, 10.073, -12.3], [-0.155, 7.075, -12.297], [-2.069, 2.987, -12.25], [-5.962, 5.29, -12.144], [0.05, 9.028, -10.348], [0.008, 2.887, -10.302], [-3.813, 6.657, -10.301], [0.058, 5.316, -10.14], [-3.864, 8.985, -9.896], [-7.639, 3.909, -9.795], [-4.0, 3.982, -9.727], [-1.912, 2.008, -9.016], [-5.806, 5.943, -8.989], [-1.908, 5.853, -8.94], [-1.824, 9.537, -8.841], [1.88, 5.724, -8.709], [-2.0, 3.899, -7.544], [-5.775, 3.897, -7.54], [1.952, 7.765, -7.527], [-1.867, 7.674, -7.42], [-5.774, 7.676, -7.369], [0.051, 7.699, -6.11], [-3.872, 3.856, -6.132], [-3.818, 7.68, -6.091], [-7.687, 3.859, -6.142], [-0.058, 3.841, -6.127], [0.0, 9.616, -4.76], [-3.846, 5.77, -4.76], [-3.846, 9.616, -4.76], [0.0, 1.923, -4.76], [0.0, 5.77, -4.76], [1.923, 5.77, -3.4], [-1.923, 1.923, -3.4], [-1.923, 5.77, -3.4], [-1.923, 9.616, -3.4], [-5.77, 5.77, -3.4], [1.923, 7.693, -2.04], [-1.923, 3.846, -2.04], [-1.923, 7.693, -2.04], [-5.77, 3.846, -2.04], [-5.77, 7.693, -2.04], [-3.846, 7.693, -0.68], [-7.693, 3.846, -0.68], [0.0, 3.846, -0.68], [0.0, 7.693, -0.68], [-3.846, 3.846, -0.68], [-3.846, 9.616, 0.68], [0.0, 1.923, 0.68], [0.0, 5.77, 0.68], [0.0, 9.616, 0.68], [-3.846, 5.77, 0.68], [-1.923, 5.77, 2.04], [-1.923, 9.616, 2.04], [-5.77, 5.77, 2.04], [1.923, 5.77, 2.04], [-1.923, 1.923, 2.04], [-1.923, 7.693, 3.4], [-5.77, 3.846, 3.4], [-5.77, 7.693, 3.4], [1.923, 7.693, 3.4], [-1.923, 3.846, 3.4], [0.0, 3.846, 4.76], [0.0, 7.693, 4.76], [-3.846, 3.846, 4.76], [-3.846, 7.693, 4.76], [-3.846, 11.539, 4.76], [0.02, 5.775, 6.169], [-0.061, 9.594, 6.133], [-3.796, 5.775, 6.083], [-3.911, 9.622, 6.101], [0.088, 1.918, 6.122], [-1.902, 1.781, 7.394], [-1.936, 5.814, 7.496], [-5.621, 5.807, 7.511], [1.935, 5.769, 7.572], [-2.041, 9.541, 7.482], [-1.994, 3.766, 8.66], [-5.888, 3.783, 8.835], [-5.569, 7.762, 9.063], [1.963, 7.642, 9.044], [-2.252, 7.66, 8.958], [0.092, 1.9, 9.276], [-0.159, 8.484, 9.631], [-0.132, 4.548, 9.844], [-3.889, 3.154, 9.85], [-3.63, 8.377, 11.29], [0.198, 6.581, 11.555], [3.127, 7.627, 11.414], [-2.657, 5.626, 11.589], [-5.478, 4.564, 11.581], [-1.705, 2.879, 11.613], [1.263, 3.585, 11.632], [-0.681, 9.423, 11.906], [2.208, 5.591, 13.417], [-2.757, 10.38, 13.439], [-4.526, 6.573, 13.497], [1.327, 8.464, 13.489], [0.228, 1.745, 13.491], [-1.769, 7.477, 13.519], [-0.739, 4.681, 13.578], [-3.552, 3.748, 13.606], [-5.554, 4.63, 15.476], [-1.658, 2.701, 15.534], [-3.624, 8.508, 15.509], [0.28, 6.574, 15.49], [1.221, 3.687, 15.476], [-2.635, 5.62, 15.54], [3.132, 7.517, 15.514], [-0.724, 9.444, 15.46], [-4.578, 6.559, 17.475], [-0.698, 4.656, 17.479], [-2.62, 10.41, 17.483], [1.187, 8.48, 17.486], [0.271, 1.758, 17.481], [-3.619, 3.681, 17.474], [2.159, 5.599, 17.491], [-1.662, 7.532, 17.486], [-5.523, 4.647, 19.467], [-1.672, 2.72, 19.423], [-3.606, 8.486, 19.464], [0.256, 6.554, 19.495], [1.214, 3.667, 19.495], [-2.646, 5.6, 19.45], [3.142, 7.535, 19.454], [-0.714, 9.467, 19.489]]}, "structure_relaxed_in_r2scan": {"lattice_angstrom": [[3.846, 7.693, 0.0], [-7.693, 3.846, 0.0], [-3.44, 1.495, 35.801]], "species": ["Al", "Al", "Al", "Al", "Al", "Al", "Al", "Al", "Al", "Sc", "Al", "Al", "Al", "Sc", "Sc", "Sc", "Si", "Si", "Si", "Si", "Si", "Sc", "Sc", "Si", "Si", "Si", "Si", "Si", "Si", "Si", "Si", "Si", "Si", "Si", "Si", "Si", "Si", "Si", "Si", "Si", "Si", "Si", "Si", "Si", "Si", "Si", "Si", "Si", "Si", "Si", "Si", "Si", "Si", "Si", "Si", "Si", "Si", "Si", "Si", "Si", "Si", "Si", "Si", "Si", "Si", "Si", "Si", "Si", "Si", "Si", "Si", "Si", "Si", "Si", "Si", "Si", "Si", "Si", "Si", "Si", "Si", "Si", "Si", "Si", "Si", "Si", "Si", "Si", "Si", "Si", "Si", "Si", "Si", "Sc", "Si", "Si", "Si", "Sc", "Sc", "Al", "Al", "Sc", "Sc", "Al", "Al", "Al", "Al", "Al", "Al", "Al", "Al", "Al", "Al", "Sc", "Sc", "Sc", "Sc", "Al", "Al", "Al", "Al", "Al", "Al", "Al", "Al", "Al", "Al", "Al", "Al", "Sc", "Sc", "Sc", "Sc", "Al", "Al", "Al", "Al"], "cartesian_positions_angstrom": [[-4.971, 6.922, -14.346], [-2.014, 7.985, -14.314], [1.747, 6.066, -14.33], [-0.153, 2.172, -14.318], [0.78, 8.931, -14.308], [-3.007, 10.899, -14.31], [-1.095, 5.031, -14.291], [-4.04, 4.08, -14.279], [-3.013, 5.956, -12.524], [-4.005, 8.841, -12.488], [2.769, 7.91, -12.501], [0.786, 4.206, -12.444], [-1.176, 10.051, -12.315], [-0.122, 7.06, -12.282], [-2.056, 2.999, -12.245], [-5.968, 5.285, -12.136], [0.021, 9.001, -10.33], [-0.012, 2.882, -10.283], [-3.801, 6.67, -10.279], [0.035, 5.284, -10.108], [-3.873, 8.962, -9.87], [-7.664, 3.894, -9.813], [-4.004, 3.976, -9.726], [-1.928, 2.03, -9.04], [-5.824, 5.917, -9.008], [-1.916, 5.841, -8.92], [-1.834, 9.581, -8.849], [1.87, 5.732, -8.7], [-1.97, 3.887, -7.526], [-5.795, 3.916, -7.509], [1.93, 7.777, -7.518], [-1.871, 7.7, -7.445], [-5.777, 7.665, -7.391], [0.034, 7.701, -6.109], [-3.86, 3.856, -6.131], [-3.819, 7.683, -6.102], [-7.708, 3.858, -6.131], [-0.048, 3.839, -6.118], [0.0, 9.616, -4.76], [-3.846, 5.77, -4.76], [-3.846, 9.616, -4.76], [0.0, 1.923, -4.76], [0.0, 5.77, -4.76], [1.923, 5.77, -3.4], [-1.923, 1.923, -3.4], [-1.923, 5.77, -3.4], [-1.923, 9.616, -3.4], [-5.77, 5.77, -3.4], [1.923, 7.693, -2.04], [-1.923, 3.846, -2.04], [-1.923, 7.693, -2.04], [-5.77, 3.846, -2.04], [-5.77, 7.693, -2.04], [-3.846, 7.693, -0.68], [-7.693, 3.846, -0.68], [0.0, 3.846, -0.68], [0.0, 7.693, -0.68], [-3.846, 3.846, -0.68], [-3.846, 9.616, 0.68], [0.0, 1.923, 0.68], [0.0, 5.77, 0.68], [0.0, 9.616, 0.68], [-3.846, 5.77, 0.68], [-1.923, 5.77, 2.04], [-1.923, 9.616, 2.04], [-5.77, 5.77, 2.04], [1.923, 5.77, 2.04], [-1.923, 1.923, 2.04], [-1.923, 7.693, 3.4], [-5.77, 3.846, 3.4], [-5.77, 7.693, 3.4], [1.923, 7.693, 3.4], [-1.923, 3.846, 3.4], [0.0, 3.846, 4.76], [0.0, 7.693, 4.76], [-3.846, 3.846, 4.76], [-3.846, 7.693, 4.76], [-3.846, 11.539, 4.76], [0.015, 5.775, 6.165], [-0.059, 9.595, 6.125], [-3.788, 5.776, 6.076], [-3.901, 9.627, 6.095], [0.084, 1.916, 6.117], [-1.91, 1.776, 7.39], [-1.944, 5.814, 7.498], [-5.618, 5.81, 7.484], [1.938, 5.768, 7.555], [-2.027, 9.551, 7.476], [-1.976, 3.759, 8.66], [-5.878, 3.798, 8.824], [-5.572, 7.768, 9.048], [1.961, 7.626, 9.045], [-2.291, 7.664, 8.933], [0.1, 1.923, 9.236], [-0.181, 8.462, 9.587], [-0.115, 4.567, 9.827], [-3.878, 3.134, 9.822], [-3.665, 8.343, 11.281], [0.202, 6.594, 11.541], [3.125, 7.642, 11.436], [-2.651, 5.639, 11.617], [-5.455, 4.561, 11.565], [-1.698, 2.917, 11.604], [1.24, 3.557, 11.617], [-0.672, 9.414, 11.884], [2.193, 5.601, 13.434], [-2.753, 10.379, 13.427], [-4.544, 6.568, 13.508], [1.319, 8.49, 13.499], [0.246, 1.746, 13.507], [-1.76, 7.485, 13.524], [-0.738, 4.697, 13.586], [-3.545, 3.758, 13.606], [-5.545, 4.628, 15.484], [-1.662, 2.715, 15.541], [-3.619, 8.517, 15.504], [0.272, 6.583, 15.505], [1.215, 3.7, 15.495], [-2.639, 5.622, 15.569], [3.136, 7.509, 15.523], [-0.718, 9.44, 15.477], [-4.577, 6.569, 17.492], [-0.707, 4.664, 17.511], [-2.618, 10.402, 17.492], [1.2, 8.484, 17.505], [0.267, 1.76, 17.501], [-3.614, 3.683, 17.499], [2.16, 5.598, 17.506], [-1.672, 7.537, 17.505], [-5.526, 4.641, 19.48], [-1.672, 2.708, 19.461], [-3.607, 8.492, 19.503], [0.265, 6.565, 19.532], [1.213, 3.669, 19.516], [-2.643, 5.596, 19.469], [3.14, 7.53, 19.477], [-0.715, 9.469, 19.5]]}}, {"contact_face": "(110)", "contact_strains_percent": [-0.1, -5.9], "area_angstrom2": 88.8, "formula": "Al52Sc23Si100", "electron_barrier_eV": 0.26, "hole_barrier_eV": 0.86, "interface_energy_J_per_m2": 1.06, "rough_electron_barriers_at_the_semiconductors_upper_and_lower_faces_from_the_field_in_its_middle_eV": [0.38, 0.13], "depth_of_the_deepest_atom_whose_bonding_differs_from_the_bulks_angstrom": 4.0, "k_mesh": [6, 2, 1], "largest_force_eV_per_angstrom": 0.087, "relaxation_settled": true, "thickest_mixed_layer_angstrom": 1.3, "contact_atoms": 75, "contact_atoms_over_3.6_angstrom_from_the_semiconductors": 49, "structure_from_the_learned_potential": {"lattice_angstrom": [[3.846, 3.846, 0.0], [-11.539, 11.539, 0.0], [4.953, -5.074, 36.739]], "species": ["Al", "Sc", "Al", "Sc", "Al", "Al", "Sc", "Sc", "Al", "Al", "Al", "Al", "Al", "Al", "Al", "Al", "Al", "Sc", "Al", "Al", "Sc", "Sc", "Al", "Sc", "Si", "Si", "Si", "Sc", "Si", "Si", "Si", "Sc", "Si", "Si", "Si", "Si", "Si", "Si", "Si", "Si", "Si", "Si", "Si", "Si", "Si", "Si", "Si", "Si", "Si", "Si", "Si", "Si", "Si", "Si", "Si", "Si", "Si", "Si", "Si", "Si", "Si", "Si", "Si", "Si", "Si", "Si", "Si", "Si", "Si", "Si", "Si", "Si", "Si", "Si", "Si", "Si", "Si", "Si", "Si", "Si", "Si", "Si", "Si", "Si", "Si", "Si", "Si", "Si", "Si", "Si", "Si", "Si", "Si", "Si", "Si", "Si", "Si", "Si", "Si", "Si", "Si", "Si", "Si", "Si", "Si", "Si", "Si", "Si", "Si", "Si", "Si", "Si", "Si", "Si", "Si", "Si", "Si", "Si", "Si", "Si", "Si", "Si", "Sc", "Si", "Si", "Si", "Si", "Sc", "Sc", "Al", "Al", "Al", "Al", "Sc", "Sc", "Al", "Al", "Al", "Al", "Al", "Al", "Al", "Al", "Al", "Al", "Sc", "Sc", "Sc", "Sc", "Al", "Al", "Al", "Al", "Al", "Al", "Al", "Al", "Al", "Al", "Al", "Al", "Al", "Al", "Sc", "Sc", "Sc", "Sc", "Al", "Al", "Al", "Al", "Al", "Al", "Al", "Al"], "cartesian_positions_angstrom": [[-6.299, 6.451, -15.078], [-1.487, 5.479, -15.141], [-3.433, 3.571, -15.09], [1.38, 2.588, -15.137], [-0.534, 0.659, -15.067], [-9.199, 9.336, -15.011], [-7.283, 11.262, -15.078], [-4.381, 8.382, -14.972], [-1.02, 3.048, -13.672], [-3.856, 5.93, -13.662], [0.928, 4.978, -13.651], [-7.742, 13.682, -13.613], [-6.839, 8.902, -13.56], [-9.699, 11.735, -13.545], [-4.894, 10.829, -13.512], [-1.943, 7.865, -13.519], [-1.455, 5.474, -12.285], [-6.214, 6.5, -12.234], [1.372, 2.565, -12.256], [-7.353, 11.311, -12.199], [-3.335, 3.487, -12.121], [-0.588, 0.686, -12.039], [-4.409, 8.521, -11.924], [-9.282, 9.384, -11.871], [-6.882, 8.74, -10.705], [-7.945, 13.724, -10.611], [-3.806, 5.71, -10.456], [-1.992, 7.727, -10.415], [-0.04, 2.771, -10.189], [-0.081, 5.238, -10.14], [-3.632, 10.157, -9.952], [-7.729, 11.262, -9.445], [-5.978, 13.475, -9.056], [1.924, 5.775, -8.962], [1.868, 2.026, -8.949], [-5.579, 9.582, -8.855], [-1.999, 5.645, -8.766], [-5.534, 5.84, -8.706], [-9.743, 11.559, -7.583], [-5.798, 11.599, -7.527], [1.992, 3.877, -7.519], [-1.892, 7.653, -7.454], [-1.971, 3.756, -7.442], [-5.671, 7.748, -7.4], [-7.691, 7.703, -6.153], [-7.755, 11.532, -6.176], [-3.85, 3.827, -6.083], [-3.786, 7.699, -6.067], [-11.55, 11.55, -6.102], [0.027, 3.846, -6.157], [-7.693, 9.616, -4.76], [-7.693, 13.462, -4.76], [-3.846, 5.77, -4.76], [-3.846, 9.616, -4.76], [0.0, 1.923, -4.76], [0.0, 5.77, -4.76], [-5.77, 5.77, -3.4], [-5.77, 9.616, -3.4], [-1.923, 1.923, -3.4], [-1.923, 5.77, -3.4], [-9.616, 9.616, -3.4], [-9.616, 13.462, -3.4], [-5.77, 7.693, -2.04], [-5.77, 11.539, -2.04], [-1.923, 3.846, -2.04], [-1.923, 7.693, -2.04], [-9.616, 11.539, -2.04], [1.923, 3.846, -2.04], [-3.846, 3.846, -0.68], [-3.846, 7.693, -0.68], [-11.539, 11.539, -0.68], [0.0, 3.846, -0.68], [-7.693, 7.693, -0.68], [-7.693, 11.539, -0.68], [-3.846, 5.77, 0.68], [-3.846, 9.616, 0.68], [0.0, 1.923, 0.68], [0.0, 5.77, 0.68], [-7.693, 9.616, 0.68], [-7.693, 13.462, 0.68], [-1.923, 1.923, 2.04], [-1.923, 5.77, 2.04], [-9.616, 9.616, 2.04], [-9.616, 13.462, 2.04], [-5.77, 5.77, 2.04], [-5.77, 9.616, 2.04], [-1.923, 3.846, 3.4], [-1.923, 7.693, 3.4], [-9.616, 11.539, 3.4], [1.923, 3.846, 3.4], [-5.77, 7.693, 3.4], [-5.77, 11.539, 3.4], [-11.539, 11.539, 4.76], [0.0, 3.846, 4.76], [-7.693, 7.693, 4.76], [-7.693, 11.539, 4.76], [-3.846, 3.846, 4.76], [-3.846, 7.693, 4.76], [-0.0, 1.917, 6.178], [0.04, 5.749, 6.116], [-7.73, 9.634, 6.106], [-7.705, 13.473, 6.161], [-3.831, 5.756, 6.1], [-3.858, 9.624, 6.085], [-5.796, 9.702, 7.406], [-1.931, 9.594, 7.412], [-1.885, 5.67, 7.428], [-9.622, 9.636, 7.528], [1.914, 5.76, 7.567], [-9.615, 13.458, 7.577], [-5.821, 7.754, 8.644], [-1.885, 7.604, 8.697], [-5.79, 11.559, 8.876], [-1.948, 3.844, 8.942], [-9.622, 11.514, 8.972], [1.937, 3.85, 8.981], [-3.873, 7.637, 9.885], [-7.647, 7.67, 10.106], [-3.951, 3.955, 10.211], [-0.067, 3.806, 10.392], [-7.607, 11.539, 10.381], [-7.682, 15.358, 10.419], [-9.593, 13.428, 11.116], [-3.272, 9.446, 11.121], [-4.608, 6.064, 11.403], [-0.118, 5.837, 11.564], [-7.453, 9.507, 11.574], [-6.3, 13.853, 12.467], [-1.293, 1.437, 12.504], [-5.204, 9.22, 12.829], [-2.306, 6.038, 12.884], [-8.098, 11.851, 12.922], [0.52, 3.428, 12.947], [-7.063, 7.227, 13.026], [-0.4, 7.997, 13.078], [-10.507, 12.443, 14.125], [-8.595, 14.367, 14.128], [-5.738, 11.51, 14.277], [-7.705, 9.586, 14.329], [-1.791, 3.735, 14.341], [-4.694, 6.65, 14.361], [0.167, 5.662, 14.388], [-2.79, 8.577, 14.396], [-10.07, 10.061, 15.673], [-1.311, 1.339, 15.712], [-5.233, 9.066, 15.762], [-2.292, 6.163, 15.817], [-8.133, 11.971, 15.821], [0.592, 3.28, 15.857], [-7.137, 7.131, 15.858], [-4.234, 4.26, 15.899], [-7.628, 9.549, 17.245], [-10.499, 12.427, 17.258], [-1.821, 3.762, 17.276], [-4.72, 6.658, 17.285], [-5.702, 11.478, 17.215], [-8.575, 14.356, 17.265], [0.102, 5.688, 17.3], [-2.801, 8.579, 17.277], [-8.096, 11.944, 18.712], [0.566, 3.3, 18.773], [-2.306, 6.171, 18.748], [-5.214, 9.069, 18.704], [-10.027, 10.026, 18.698], [-1.352, 1.369, 18.729], [-4.227, 4.246, 18.777], [-7.137, 7.142, 18.742], [-5.682, 11.472, 20.181], [-8.572, 14.365, 20.202], [0.103, 5.695, 20.258], [-2.794, 8.579, 20.204], [-7.619, 9.541, 20.171], [-10.495, 12.441, 20.2], [-1.822, 3.77, 20.238], [-4.726, 6.649, 20.216]]}, "structure_relaxed_in_r2scan": {"lattice_angstrom": [[3.846, 3.846, 0.0], [-11.539, 11.539, 0.0], [4.962, -5.075, 36.744]], "species": ["Al", "Sc", "Al", "Sc", "Al", "Al", "Sc", "Sc", "Al", "Al", "Al", "Al", "Al", "Al", "Al", "Al", "Al", "Sc", "Al", "Al", "Sc", "Sc", "Al", "Sc", "Si", "Si", "Si", "Sc", "Si", "Si", "Si", "Sc", "Si", "Si", "Si", "Si", "Si", "Si", "Si", "Si", "Si", "Si", "Si", "Si", "Si", "Si", "Si", "Si", "Si", "Si", "Si", "Si", "Si", "Si", "Si", "Si", "Si", "Si", "Si", "Si", "Si", "Si", "Si", "Si", "Si", "Si", "Si", "Si", "Si", "Si", "Si", "Si", "Si", "Si", "Si", "Si", "Si", "Si", "Si", "Si", "Si", "Si", "Si", "Si", "Si", "Si", "Si", "Si", "Si", "Si", "Si", "Si", "Si", "Si", "Si", "Si", "Si", "Si", "Si", "Si", "Si", "Si", "Si", "Si", "Si", "Si", "Si", "Si", "Si", "Si", "Si", "Si", "Si", "Si", "Si", "Si", "Si", "Si", "Si", "Si", "Si", "Si", "Sc", "Si", "Si", "Si", "Si", "Sc", "Sc", "Al", "Al", "Al", "Al", "Sc", "Sc", "Al", "Al", "Al", "Al", "Al", "Al", "Al", "Al", "Al", "Al", "Sc", "Sc", "Sc", "Sc", "Al", "Al", "Al", "Al", "Al", "Al", "Al", "Al", "Al", "Al", "Al", "Al", "Al", "Al", "Sc", "Sc", "Sc", "Sc", "Al", "Al", "Al", "Al", "Al", "Al", "Al", "Al"], "cartesian_positions_angstrom": [[-6.305, 6.447, -15.074], [-1.493, 5.486, -15.116], [-3.426, 3.56, -15.114], [1.371, 2.576, -15.111], [-0.549, 0.654, -15.101], [-9.211, 9.336, -15.036], [-7.294, 11.263, -15.047], [-4.385, 8.375, -14.974], [-1.035, 3.04, -13.68], [-3.884, 5.905, -13.685], [0.922, 4.962, -13.646], [-7.728, 13.679, -13.639], [-6.863, 8.878, -13.592], [-9.688, 11.739, -13.532], [-4.911, 10.801, -13.49], [-1.978, 7.857, -13.482], [-1.511, 5.475, -12.268], [-6.219, 6.512, -12.239], [1.376, 2.578, -12.25], [-7.338, 11.283, -12.19], [-3.355, 3.471, -12.162], [-0.565, 0.673, -12.08], [-4.388, 8.526, -11.934], [-9.305, 9.391, -11.858], [-6.884, 8.75, -10.715], [-7.938, 13.778, -10.582], [-3.744, 5.671, -10.514], [-1.973, 7.735, -10.355], [-0.032, 2.766, -10.175], [-0.095, 5.242, -10.144], [-3.622, 10.165, -9.95], [-7.734, 11.274, -9.453], [-5.992, 13.479, -9.046], [1.913, 5.771, -8.963], [1.872, 2.003, -8.934], [-5.579, 9.597, -8.865], [-2.021, 5.648, -8.747], [-5.505, 5.852, -8.715], [-9.74, 11.537, -7.553], [-5.783, 11.609, -7.516], [1.989, 3.865, -7.521], [-1.896, 7.663, -7.436], [-1.978, 3.745, -7.443], [-5.677, 7.754, -7.411], [-7.688, 7.697, -6.149], [-7.739, 11.532, -6.168], [-3.852, 3.83, -6.078], [-3.794, 7.702, -6.065], [-11.558, 11.553, -6.096], [0.024, 3.846, -6.163], [-7.693, 9.616, -4.76], [-7.693, 13.462, -4.76], [-3.846, 5.77, -4.76], [-3.846, 9.616, -4.76], [0.0, 1.923, -4.76], [0.0, 5.77, -4.76], [-5.77, 5.77, -3.4], [-5.77, 9.616, -3.4], [-1.923, 1.923, -3.4], [-1.923, 5.77, -3.4], [-9.616, 9.616, -3.4], [-9.616, 13.462, -3.4], [-5.77, 7.693, -2.04], [-5.77, 11.539, -2.04], [-1.923, 3.846, -2.04], [-1.923, 7.693, -2.04], [-9.616, 11.539, -2.04], [1.923, 3.846, -2.04], [-3.846, 3.846, -0.68], [-3.846, 7.693, -0.68], [-11.539, 11.539, -0.68], [0.0, 3.846, -0.68], [-7.693, 7.693, -0.68], [-7.693, 11.539, -0.68], [-3.846, 5.77, 0.68], [-3.846, 9.616, 0.68], [0.0, 1.923, 0.68], [0.0, 5.77, 0.68], [-7.693, 9.616, 0.68], [-7.693, 13.462, 0.68], [-1.923, 1.923, 2.04], [-1.923, 5.77, 2.04], [-9.616, 9.616, 2.04], [-9.616, 13.462, 2.04], [-5.77, 5.77, 2.04], [-5.77, 9.616, 2.04], [-1.923, 3.846, 3.4], [-1.923, 7.693, 3.4], [-9.616, 11.539, 3.4], [1.923, 3.846, 3.4], [-5.77, 7.693, 3.4], [-5.77, 11.539, 3.4], [-11.539, 11.539, 4.76], [0.0, 3.846, 4.76], [-7.693, 7.693, 4.76], [-7.693, 11.539, 4.76], [-3.846, 3.846, 4.76], [-3.846, 7.693, 4.76], [-0.008, 1.917, 6.18], [0.038, 5.749, 6.112], [-7.723, 9.635, 6.104], [-7.703, 13.475, 6.16], [-3.831, 5.759, 6.098], [-3.855, 9.623, 6.08], [-5.787, 9.704, 7.403], [-1.932, 9.597, 7.403], [-1.886, 5.674, 7.425], [-9.609, 9.647, 7.523], [1.896, 5.761, 7.572], [-9.616, 13.463, 7.57], [-5.817, 7.752, 8.64], [-1.887, 7.612, 8.69], [-5.781, 11.569, 8.864], [-1.964, 3.853, 8.939], [-9.61, 11.52, 8.967], [1.924, 3.851, 8.982], [-3.874, 7.614, 9.882], [-7.64, 7.69, 10.091], [-3.969, 3.968, 10.21], [-0.091, 3.772, 10.408], [-7.585, 11.562, 10.386], [-7.678, 15.358, 10.413], [-9.586, 13.428, 11.109], [-3.314, 9.466, 11.077], [-4.63, 6.063, 11.418], [-0.146, 5.817, 11.554], [-7.425, 9.535, 11.576], [-6.286, 13.856, 12.512], [-1.291, 1.441, 12.518], [-5.18, 9.204, 12.85], [-2.297, 6.04, 12.929], [-8.104, 11.854, 12.916], [0.542, 3.43, 12.945], [-7.064, 7.234, 12.992], [-0.36, 7.968, 13.055], [-10.508, 12.454, 14.118], [-8.582, 14.364, 14.123], [-5.725, 11.481, 14.276], [-7.699, 9.568, 14.348], [-1.782, 3.751, 14.359], [-4.695, 6.638, 14.352], [0.178, 5.676, 14.421], [-2.77, 8.56, 14.384], [-10.074, 10.061, 15.694], [-1.294, 1.332, 15.75], [-5.219, 9.053, 15.768], [-2.287, 6.161, 15.838], [-8.133, 11.972, 15.801], [0.609, 3.273, 15.838], [-7.134, 7.127, 15.837], [-4.222, 4.25, 15.884], [-7.621, 9.544, 17.244], [-10.497, 12.425, 17.267], [-1.807, 3.753, 17.283], [-4.72, 6.648, 17.282], [-5.699, 11.472, 17.218], [-8.568, 14.356, 17.276], [0.113, 5.682, 17.306], [-2.794, 8.577, 17.269], [-8.087, 11.937, 18.718], [0.57, 3.295, 18.774], [-2.3, 6.166, 18.767], [-5.218, 9.06, 18.718], [-10.02, 10.021, 18.696], [-1.346, 1.364, 18.759], [-4.225, 4.248, 18.748], [-7.132, 7.126, 18.723], [-5.68, 11.457, 20.177], [-8.565, 14.354, 20.211], [0.094, 5.705, 20.267], [-2.79, 8.574, 20.21], [-7.613, 9.535, 20.172], [-10.486, 12.431, 20.208], [-1.831, 3.775, 20.247], [-4.724, 6.641, 20.211]]}}], "notes_on_the_results": {"notes": ["at electron barriers under 0.11 eV the Fermi level is inside r²SCAN's own conduction band, whose electrons may hold the barrier up", "the search could add or remove atoms at the chemical potentials given, as if from a reservoir, and the interface energy includes what that gained; had the two crystals been their only source, with pure elements left over, the same cells would give 1.48 J/m², or less if those elements reacted in turn"]}, "run_times": ["structure search with the learned potential PET-MAD, 5 runs (128 to 175 atoms): 805 to 1,101 s each on 16 vCPUs (AMD EPYC).", "r²SCAN relaxation in our DFT code, 3 runs (137 to 175 atoms): 53 to 183 s each on 16 vCPUs (AMD EPYC).", "r²SCAN single point in our DFT code (173 atoms): 341 s on 16 vCPUs (Intel Xeon).", "r²SCAN single point in our DFT code, 2 runs (137 to 175 atoms): 119 to 160 s each on 16 vCPUs (AMD EPYC, Intel Xeon)."]}